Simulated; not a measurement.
{"title": "On SnF₄(001), one Sn atom takes 1 OCH₃ in exchange for the surface's halide", "sort": "ligand exchange", "process": "A model of a step in thermal atomic layer etching. Materials and reagents are varied systematically, so this pair needn't be a known or workable etch.", "surface": "SnF₄(001). The reacting atom is one of the top Sn atoms, chosen for its low coordination. It starts with 6 F as neighbours, of which 2 F are terminal.", "notation": "Each energy is that of its equation's right side less the left, so it's negative where energy is released. What isn't in square brackets is a gas.", "series": [{"series": "On fluorides and fluorinated surfaces, a metal atom takes 1 OCH₃ in exchange for the surface's halide", "what_changes": "the surface", "here": "SnF₄(001)"}, {"series": "On SnF₄(001), one Sn atom takes 1 of an anionic ligand in exchange for the surface's halide", "what_changes": "the ligand", "here": "OCH₃"}, {"series": "On SnF₄(001), one Sn atom takes one OCH₃ after another", "what_changes": "their number", "here": 1}], "method": {"slab": "The slab was cut from the crystal, at r²SCAN+rVV10's lattice, as a stoichiometric and nonpolar one whose ending the learned potential PET-MAD chose. Both its sides were relaxed in r²SCAN+rVV10 before its lowest atoms were held. For this record DFT relaxed all but the 40 held atoms of the slab's 150 (Sn₃₀F₁₂₀), in a periodic cell of 12.84 by 12.84 Å at 90° (1.65 nm²) that is 30 Å high.", "dft": "Plane-wave PAW DFT in our DFT code, with a cutoff of 570 eV (around which the plane waves fade out), the Γ point alone, Gaussian smearing of 0.02 eV and a dipole correction. Each gas is one molecule in a box, at the same cutoff. Structures were converged on r²SCAN+rVV10's own forces, to 0.03 eV/Å unless a doubt says otherwise, by our optimiser, in which a learned potential only chooses the next point. Each energy is then a single point with a search for lower electronic states, magnetic ones included. The values in HSE06-D3(BJ), rev-vdW-DF2, RPBE and ωB97M-V are such single points on r²SCAN+rVV10's structures, and not those methods' own minima or saddles. RPBE has no dispersion term, so can put a state that dispersion binds, as it does a large adsorbed molecule, far too high.", "search": "Each changed surface was searched with the potential PET-MAD-S 1.6, learned from r²SCAN without spin, with D3(BJ) added, in 144 to 480 relaxations from random starts, short hot dynamics, ligands placed anew and hops of anions. Only forms in which every ligand is whole and bonded to the reacting atom, and no other metal atom has moved by over 1.6 Å, were counted. Those counts include a deeper search, from new starts and with more moves of anions, for the surface without its Sn atom and 4 F. The vacancy was also searched without the limit on moves, which gained 0.1 eV at most. Molecules' shapes and spins were searched with the learned potential OrbMol-v2. DFT relaxed the lowest one or few of each, and its own lowest is given. A lower form may exist.", "crystal": "The bulk crystal is SnF₄ in the space group I4/mmm, relaxed in r²SCAN+rVV10, with a 6×6×7 mesh of k-points."}, "known_errors": ["This sort missed our check against the temperatures at which chlorosilanes and TiCl₄ begin to etch fluoride powders, which tests only an order. Over 17 cases, the energy of an atom's whole removal from one flat face in r²SCAN+rVV10 put 28 of 38 like pairs (74%) in the measured order, where the mark was 75% and chance gives 50%. Those cases rest on seven slabs, and no other ligand or sort of surface was tested.", "A search with twice the effort and another seed led DFT to a form of one of the changed surfaces over 0.1 eV lower in 11 of 46 repeated cases (by up to 1.33 eV). Those repeats were made without any deeper search. On halides, slabs with 1.5 to 2.1 times the atoms changed 12 cases' energies by 0.076 eV on average (2.1% of their mean size), and by at most 0.22. VASP, on the same structures and where it found the same total moments, changed 26 cases' energies by 0.035 eV on average (1.3% of their mean size), and by at most 0.18. A finer k-mesh changed 24 cases' energies by 0.007 eV on average (0.2% of their mean size), and by at most 0.08.", "With two or more ligands on the atom, one search alone can miss a far lower form. ", "Molecules and crystals passed our check of the changes between like cases, against measured or tabulated enthalpies, which include the vibrations that these energies lack. r²SCAN+rVV10's mean errors, with their shares of the enthalpies' mean size, were 0.17 eV (5%) for 19 sublimations of halides, 0.10 eV (9%) for 13 gaseous dimers and adducts, 0.31 eV (33%) for 9 gas reactions that each exchange two to four F for Cl (half of it from InF₃ alone) and 0.33 eV (35%) for 4 reactions that form gaseous acetylacetonates. In the first two groups its values mostly lie above the enthalpies. On r²SCAN+rVV10's structures the four shares were 4, 8, 50 and 52% in HSE06-D3(BJ); 11, 10, 39 and 46% in rev-vdW-DF2; 43, 42, 41 and 53% in RPBE; 4, 5, 35 and 24% in ωB97M-V.", "Energies are electronic ones, extrapolated to no smearing, with no zero-point, thermal or entropy terms and no spin–orbit coupling. They hold for this slab and coverage, and the slab's size wasn't varied for this case.", "These are differences between minima. No barrier was calculated, nor any decomposition of the ligands, and each gas is the one written molecule, though some would condense or form larger ones."], "values": [{"quantity": "energy to take up the last ligand from its acid", "definition": "[the starting surface] + CH₃OH → [the surface with 1 OCH₃ on its Sn atom and 1 F fewer] + HF", "eV": {"r²SCAN+rVV10": 0.06, "HSE06-D3(BJ)": 0.02, "rev-vdW-DF2": 0.01, "RPBE": 0.27, "ωB97M-V": 0.03}, "agreement": "The 4 methods with dispersion agree on the sign, and span 0.05 eV. RPBE, without dispersion, has the same sign as r²SCAN+rVV10."}, {"quantity": "energy for the atom to leave with its ligands", "definition": "[the surface with 1 OCH₃ on its Sn atom and 1 F fewer] → [the surface without its Sn atom and 4 F] + SnF₃(OCH₃)", "eV": {"r²SCAN+rVV10": 4.73, "HSE06-D3(BJ)": 4.21, "rev-vdW-DF2": 3.45, "RPBE": 1.45, "ωB97M-V": 4.47}, "agreement": "The 4 methods with dispersion agree on the sign, and span 1.28 eV, or 27% of r²SCAN+rVV10's value. RPBE, without dispersion, has the same sign as r²SCAN+rVV10."}, {"quantity": "energy for the atom to leave as its plain halide", "definition": "[the starting surface] → [the surface without its Sn atom and 4 F] + SnF₄", "eV": {"r²SCAN+rVV10": 4.56, "HSE06-D3(BJ)": 4.04, "rev-vdW-DF2": 3.28, "RPBE": 1.47, "ωB97M-V": 4.3}, "agreement": "The 4 methods with dispersion agree on the sign, and span 1.28 eV, or 28% of r²SCAN+rVV10's value. RPBE, without dispersion, has the same sign as r²SCAN+rVV10."}, {"quantity": "energy of the whole removal from this site", "definition": "[the starting surface] + CH₃OH → [the surface without its Sn atom and 4 F] + SnF₃(OCH₃) + HF", "eV": {"r²SCAN+rVV10": 4.78, "HSE06-D3(BJ)": 4.24, "rev-vdW-DF2": 3.46, "RPBE": 1.72, "ωB97M-V": 4.51}, "agreement": "The 4 methods with dispersion agree on the sign, and span 1.32 eV, or 28% of r²SCAN+rVV10's value. RPBE, without dispersion, has the same sign as r²SCAN+rVV10."}, {"quantity": "energy of the whole removal from the bulk crystal", "definition": "[one Sn atom's share of the bulk crystal] + CH₃OH → SnF₃(OCH₃) + HF", "eV": {"r²SCAN+rVV10": 2.35, "HSE06-D3(BJ)": 1.94, "rev-vdW-DF2": 1.65, "RPBE": 0.55, "ωB97M-V": 2.17}, "agreement": "The 4 methods with dispersion agree on the sign, and span 0.70 eV, or 30% of r²SCAN+rVV10's value. RPBE, without dispersion, has the same sign as r²SCAN+rVV10."}, {"quantity": "energy to take up the last ligand from another reagent", "definition": "[the starting surface] + Si(CH₃)₃(OCH₃) → [the surface with 1 OCH₃ on its Sn atom and 1 F fewer] + SiF(CH₃)₃", "eV": {"r²SCAN+rVV10": -0.49, "HSE06-D3(BJ)": -0.49, "rev-vdW-DF2": -0.49, "RPBE": -0.34, "ωB97M-V": -0.48}, "agreement": "The 4 methods with dispersion agree on the sign, and span 0.01 eV, or 2% of r²SCAN+rVV10's value. RPBE, without dispersion, has the same sign as r²SCAN+rVV10."}, {"quantity": "energy of the whole removal from this site by that reagent", "definition": "[the starting surface] + Si(CH₃)₃(OCH₃) → [the surface without its Sn atom and 4 F] + SnF₃(OCH₃) + SiF(CH₃)₃", "eV": {"r²SCAN+rVV10": 4.24, "HSE06-D3(BJ)": 3.73, "rev-vdW-DF2": 2.95, "RPBE": 1.11, "ωB97M-V": 3.99}, "agreement": "The 4 methods with dispersion agree on the sign, and span 1.29 eV, or 30% of r²SCAN+rVV10's value. RPBE, without dispersion, has the same sign as r²SCAN+rVV10."}], "states": {"about": "All of these are r²SCAN+rVV10's, unless a key names another method. An atom's number is its place in the cell, and a bonded neighbour is any atom within about 1.3 times the sum of the covalent radii. A slab's gap and edges are those of the whole thin slab at its k-points, surface states and underside included, so they aren't the material's own. Where a molecule has no bound empty level, its LUMO is a state of its box. The dipole is the whole cell's, and is positive where its positive end is on top. Numbers differ from state to state. Positions are those of the reacting atom, its ligands and their bonded neighbours, or of the atoms around a vacancy, with the vacuum along +z.", "each": [{"state": "the starting surface", "formula": "Sn₃₀F₁₂₀", "bonded_neighbours_Å": {"Sn13": "F79 1.87, F80 1.89, F78 2.03, F83 2.03, F117 2.03, F92 2.03"}, "bonds_that_tie_it_to_the_surface_Å": {"Sn13": [2.03, 2.03, 2.03, 2.03]}, "bader_charges_e": {"Sn13": 2.87}, "gap_eV": {"r²SCAN+rVV10": 4.47, "HSE06-D3(BJ)": 5.94}, "band_edges_from_the_vacuum_eV": {"r²SCAN+rVV10": {"highest_filled": -11.32, "lowest_empty": -6.85}, "HSE06-D3(BJ)": {"highest_filled": -12.55, "lowest_empty": -6.61}}, "dipole_e_Å": 0.0, "positions_Å": "Sn13 6.42 0.00 15.54; F78 7.06 1.93 15.56; F79 6.42 0.00 17.41; F80 6.42 0.00 13.65; F83 8.35 -0.64 15.56; F92 5.78 -1.93 15.56; F117 4.49 0.64 15.56"}, {"state": "the surface with 1 OCH₃ on its Sn atom and 1 F fewer", "formula": "Sn₃₀CH₃OF₁₁₉", "other_starts_relaxed_by_dft_lie_higher_by_eV": [0.0, 0.03, 0.03], "bonded_neighbours_Å": {"Sn13": "F79 1.89, F78 2.05, F116 2.05, F82 2.06, F91 2.07, O150 1.91"}, "bonds_that_tie_it_to_the_surface_Å": {"Sn13": [2.05, 2.05, 2.06, 2.07]}, "ligands'_bonds_to_metal_atoms_Å": ["OCH₃: O150–Sn13 1.91"], "rise_from_its_starting_place_Å": 0.08, "bader_charges_e": {"Sn13": 2.76, "O150": -1.11, "sum over the ligands": -0.49}, "gap_eV": {"r²SCAN+rVV10": 1.88, "HSE06-D3(BJ)": 3.03}, "band_edges_from_the_vacuum_eV": {"r²SCAN+rVV10": {"highest_filled": -8.34, "lowest_empty": -6.46}, "HSE06-D3(BJ)": {"highest_filled": -9.26, "lowest_empty": -6.22}}, "dipole_e_Å": 0.35, "positions_Å": "Sn13 6.43 0.01 15.62; F78 7.04 1.96 15.54; F79 6.41 -0.01 13.72; F82 8.37 -0.67 15.54; F91 5.78 -1.96 15.61; F116 4.48 0.66 15.57; O150 6.47 0.13 17.52; C151 6.79 -1.00 18.35; H152 6.91 -0.60 19.35; H153 5.98 -1.74 18.34; H154 7.72 -1.47 18.05"}, {"state": "CH₃OH", "formula": "CH₄O", "bonded_neighbours_Å": {"H1": "O2 0.96"}, "bader_charges_e": {"H1": 0.56, "O2": -1.11}}, {"state": "HF", "formula": "HF", "bonded_neighbours_Å": {"H1": "F2 0.92"}, "bader_charges_e": {"H1": 0.72, "F2": -0.72}}, {"state": "the surface without its Sn atom and 4 F", "formula": "Sn₂₉F₁₁₆", "other_starts_relaxed_by_dft_lie_higher_by_eV": [0.0, 0.07, 0.16], "bonded_neighbours_Å": {"F82": "Sn4 1.90", "F78": "Sn21 1.90", "F77": "Sn10 1.86", "F79": "Sn20 1.90", "Sn21": "F113 1.88, F78 1.90, F114 1.92, F123 2.08, F112 2.10, F143 2.13", "Sn15": "F92 1.86, F93 1.88, F102 2.00, F124 2.01, F91 2.04", "Sn10": "F77 1.86, F70 1.88, F67 2.00, F68 2.01, F69 2.04", "Sn20": "F105 1.89, F79 1.90, F111 2.02, F75 2.03, F99 2.04, F110 2.04"}, "gap_eV": {"r²SCAN+rVV10": 3.42, "HSE06-D3(BJ)": 4.88}, "dipole_e_Å": 0.05, "positions_Å": "Sn10 7.72 16.62 15.20; Sn15 5.11 9.08 15.18; Sn20 5.14 15.41 11.73; Sn21 2.71 14.12 15.61; F77 7.22 15.30 16.40; F78 4.50 13.52 15.63; F79 5.30 15.49 13.62; F82 8.34 12.18 15.63"}, {"state": "SnF₃(OCH₃)", "formula": "SnCH₃OF₃", "bonded_neighbours_Å": {"Sn1": "F3 1.89, F4 1.90, F2 1.90, O5 1.93"}, "bader_charges_e": {"Sn1": 2.63, "F2": -0.7, "F3": -0.69, "F4": -0.7, "O5": -1.13}, "homo_lumo_gap_eV": {"r²SCAN+rVV10": 4.19, "HSE06-D3(BJ)": 5.44}, "positions_Å": "Sn1 9.58 7.37 7.77; F2 10.76 8.83 7.52; F3 9.93 6.08 6.44; F4 10.03 6.60 9.45; O5 7.73 7.92 7.67; C6 7.28 9.00 8.50; H7 7.33 8.75 9.56; H8 7.85 9.92 8.31; H9 6.24 9.18 8.22"}, {"state": "SnF₄", "formula": "SnF₄", "bonded_neighbours_Å": {"Sn1": "F5 1.88, F4 1.88, F2 1.88, F3 1.88"}, "bader_charges_e": {"Sn1": 2.72, "F5": -0.68}}, {"state": "Si(CH₃)₃(OCH₃)", "formula": "SiC₄H₁₂O", "bonded_neighbours_Å": {"Si1": "O14 1.65, C6 1.86, C10 1.87, C2 1.87"}, "bader_charges_e": {"Si1": 3.05, "C10": -0.73, "O14": -1.42}}, {"state": "SiF(CH₃)₃", "formula": "SiC₃H₉F", "bonded_neighbours_Å": {"Si1": "F2 1.61, C11 1.86, C3 1.86, C7 1.86"}, "bader_charges_e": {"Si1": 3.06, "F2": -0.88, "C11": -0.75}}]}, "run_times": ["r²SCAN+rVV10 relaxation in our DFT code, with the learned potential PET-MAD choosing the steps, 14 runs (145 to 154 atoms): 55 to 573 s each on 16 vCPUs (AMD EPYC, Intel Xeon).", "r²SCAN+rVV10 single point in our DFT code, with a search for lower electronic states, 14 runs (145 to 154 atoms): 74 to 1,157 s each on 16 vCPUs (AMD EPYC, AMD EPYC 9755, Intel Xeon).", "search for low forms with the learned potential PET-MAD and D3(BJ), 5 runs (145 to 154 atoms): 1,946 to 8,498 s each on 16 vCPUs (AMD EPYC, Intel Xeon).", "search for low forms with the learned potential PET-MAD and D3(BJ) (150 atoms): 3,029 s on 32 vCPUs (AMD EPYC).", "rev-vdW-DF2 single point in our DFT code, with a search for lower electronic states, 4 runs (145 to 154 atoms): 54 to 94 s each on 16 vCPUs (AMD EPYC).", "RPBE single point in our DFT code, with a search for lower electronic states, 4 runs (145 to 154 atoms): 41 to 116 s each on 16 vCPUs (AMD EPYC, Intel Xeon).", "HSE06-D3(BJ) single point in our DFT code, with a search for lower electronic states, 2 runs (145 to 150 atoms): 19 to 20 s each on one H200.", "ωB97M-V single point in our DFT code, with a search for lower electronic states, 2 runs (145 to 150 atoms): 34 to 40 s each on one H200.", "HSE06-D3(BJ) single point in our DFT code, with a search for lower electronic states (154 atoms): 25 s on one H100.", "ωB97M-V single point in our DFT code, with a search for lower electronic states (154 atoms): 46 s on one H100.", "search for a molecule's low forms with the learned potential OrbMol-v2, 6 runs (2 to 18 atoms): 9 to 34 s each on 8 vCPUs (AMD EPYC, Intel Xeon).", "r²SCAN+rVV10 relaxation of a molecule in our DFT code, with the learned potential OrbMol-v2 choosing the steps, 6 runs (2 to 18 atoms): 12 to 58 s each on 16 vCPUs (AMD EPYC, Intel Xeon).", "r²SCAN+rVV10 single point of a molecule in our DFT code, with a search for lower electronic states, 6 runs (2 to 18 atoms): 32 to 68 s each on 8 vCPUs (AMD EPYC, AMD EPYC 9755).", "rev-vdW-DF2 single point of a molecule in our DFT code, with a search for lower electronic states, 6 runs (2 to 18 atoms): 18 to 40 s each on 8 vCPUs (AMD EPYC, AMD EPYC 9755).", "RPBE single point of a molecule in our DFT code, with a search for lower electronic states, 6 runs (2 to 18 atoms): 9 to 20 s each on 8 vCPUs (AMD EPYC, AMD EPYC 9755).", "HSE06-D3(BJ) single point of a molecule in our DFT code, with a search for lower electronic states, 3 runs (2 to 14 atoms): 19 to 38 s each on 8 vCPUs (AMD EPYC).", "ωB97M-V single point of a molecule in our DFT code, with a search for lower electronic states, 2 runs (2 to 6 atoms): 66 to 80 s each on 8 vCPUs (AMD EPYC).", "HSE06-D3(BJ) single point of a molecule in our DFT code, with a search for lower electronic states (9 atoms): 14 s on one H100.", "ωB97M-V single point of a molecule in our DFT code, with a search for lower electronic states (9 atoms): 19 s on one H100.", "HSE06-D3(BJ) single point of a molecule in our DFT code, with a search for lower electronic states, 2 runs (5 to 18 atoms): 10 s each on one H200.", "ωB97M-V single point of a molecule in our DFT code, with a search for lower electronic states, 3 runs (5 to 18 atoms): 13 to 20 s each on one H200.", "HSE06-D3(BJ) single point in our DFT code, with a search for lower electronic states (145 atoms): 587 s on 16 vCPUs (Intel Xeon 6975P-C).", "ωB97M-V single point in our DFT code, with a search for lower electronic states (145 atoms): 1,337 s on 16 vCPUs (AMD EPYC).", "a run of our DFT code that needed more memory (14 atoms): 55 s on 8 vCPUs (AMD EPYC).", "r²SCAN+rVV10 single point of the bulk crystal in our DFT code, with a search for lower electronic states (5 atoms): 7 s on 16 vCPUs (AMD EPYC).", "rev-vdW-DF2 single point of the bulk crystal in our DFT code, with a search for lower electronic states (5 atoms): 5 s on 16 vCPUs (AMD EPYC).", "RPBE single point of the bulk crystal in our DFT code, with a search for lower electronic states (5 atoms): 6 s on 16 vCPUs (AMD EPYC).", "HSE06-D3(BJ) single point of the bulk crystal in our DFT code, with a search for lower electronic states (5 atoms): 16 s on one H200.", "ωB97M-V single point of the bulk crystal in our DFT code, with a search for lower electronic states (5 atoms): 18 s on one H100."]}